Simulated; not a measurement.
{"formula": "Ca3In2Ga", "space_group": "P-3m1", "property": "plasma frequency and Fermi velocity", "method": {"name": "r²SCAN", "program": "The DFT code and BoltzTraP2 26.3.1", "known_error": "In our tests on 28 metals, its plasma frequencies missed the measured ones by 13% in the median and were mostly too high, most of all in the magnets Fe and FeSn, at 1.7 and 2.6 times the measured."}, "notes": ["BoltzTraP2 interpolated the bands from 394 irreducible k-points. The sums over the Fermi surface are at 300 K, without spin–orbit coupling. The plasma frequency is Drude's, unscreened. All electrons are taken to have one mean free path λ, which isn't calculated. Correlations that make electrons heavier are left out."], "structure": {"cell": {"a": 5.338, "c": 6.551}, "sites": [["Ca", "1a", 0, 0, 0], ["Ca", "2d", "1/3", "2/3", 0.3453], ["In", "2d", "1/3", "2/3", 0.8419], ["Ga", "1b", 0, 0, 0.5]], "relaxed_in": "r²SCAN", "starting_structure": "a calculated one from the Alexandria database"}, "values": {"plasma_frequency_eV": 6.16, "rms_fermi_velocity_1e5_m_per_s": 9.53, "resistivity_times_mean_free_path_1e-16_ohm_m2": 12.6, "lowest_plasma_frequency_eV": 6.14, "highest_plasma_frequency_eV": 6.17, "resistivity_times_mean_free_path_along_best_axis_1e-16_ohm_m2": 12.6, "resistivity_times_mean_free_path_along_worst_axis_1e-16_ohm_m2": 12.7}, "ground_state": {"method": "r²SCAN", "program": "dft", "energy_above_hull_meV_per_atom": 35, "magnetic_order": "none"}, "notes_on_the_results": {"notes": ["The plasma frequency is 6.17 eV in the ab plane and 6.14 along c, with a root mean square of 6.16. On their own k-mesh, these sums have 0.43 states per eV and atom at the Fermi level.", "The resistivity times λ is 12.6 × 10⁻¹⁶ Ω m² in the ab plane and 12.7 along c, with a harmonic mean of 12.6."]}, "run_times": {"this_property": ["r²SCAN single point with band energies, 2 runs (6 atoms, 288 k-points): 13 s (bands at 60 k-points) and 19 s (bands at 131 k-points) on 4 vCPUs (AMD EPYC).", "r²SCAN single point with band energies, 3 runs (6 atoms, 288 k-points): from 8 s (bands at 394 k-points) to 13 s (bands at 320 k-points) on 16 vCPUs (AMD EPYC), summing to 32 s.", "BoltzTraP2, band interpolation and Boltzmann transport, 3 runs (6 atoms): from 6 s (3 bands, 60 irreducible k-points) to 9 s (5 bands, 394 irreducible k-points) on 4 vCPUs (AMD EPYC), summing to 24 s.", "Together these used 12 vCPU-minutes."]}}